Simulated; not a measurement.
{"formula": "Sr6Pd5O15", "space_group": "C2", "property": "point defect", "of": {"defect": "interstitial H"}, "method": {"name": "HSE06 supercell at one k-point, with the atoms held where r²SCAN left them after a search in PBEsol, and corrected for its size", "program": "VASP 6.6.1, with our DFT code for the band gap and the permittivities, our DFT code for the search for higher spins, and pydefect 0.10.1 for the correction"}, "notes": ["Charges from +1 to −1 were calculated, in a supercell of 52 atoms whose images lie 9.5 Å apart. There, at one mean-value k-point, away from Γ, VASP relaxed twelve defect structures with PBEsol, and then, with r²SCAN, the best at each charge that the defect held. A relaxation stops, often at its first step in the second functional, once it is predicted to gain under 4 meV more in the first or 8 meV in the second, and that gain is counted. One that runs out of steps may have up to 50 meV left. The size correction (after Kumagai and Oba) uses a static permittivity of 15 to 20 by axis.", "Only its likeliest places were calculated, so a lower one may have been missed. Only the nearest neighbours are listed, so longer bonds may be left out.", "The remaining notes are on the crystal's structure and ground state.", "In our tests on compounds of Rh, Ir, Pd, Pt or Au with oxygen or a halogen, the gap in r²SCAN was typically 30 to 50% narrower than HSE06's, which may itself be too wide."], "structure": {"cell": {"a": 10.645, "b": 9.627, "c": 7.097, "beta": 98.26}, "sites": [["Sr", "2a", 0, 0, 0], ["Sr", "2b", 0, 0.8209, 0.5], ["Sr", "4c", 0.1719, 0.3314, 0.8392], ["Sr", "4c", 0.1874, 0.4801, 0.3458], ["Pd", "2a", 0, 0.5992, 0], ["Pd", "4c", 0.0963, 0.1616, 0.403], ["Pd", "4c", 0.2065, 0.6687, 0.7898], ["O", "2b", 0, 0.3206, 0.5], ["O", "4c", 0.0328, 0.5903, 0.7254], ["O", "4c", 0.0791, 0.0869, 0.6609], ["O", "4c", 0.1119, 0.2435, 0.1483], ["O", "4c", 0.1395, 0.8477, 0.8505], ["O", "4c", 0.1875, 0.9988, 0.3027], ["O", "4c", 0.1918, 0.5991, 0.0462], ["O", "4c", 0.2275, 0.7345, 0.5205]], "relaxed_in": "r²SCAN", "starting_structure": "a guess, made by putting other elements into another crystal's structure, and relaxing or resizing it with learned potentials"}, "values": {"host_band_gap_eV": 2.55, "stable_charges": [1, 0, -1], "transition_levels": [{"charges": "+1/0", "above_valence_band_eV": 1.52, "below_conduction_band_eV": 1.02}, {"charges": "0/-1", "above_valence_band_eV": null, "below_conduction_band_eV": null}]}, "ground_state": {"method": "r²SCAN", "program": "our DFT code", "energy_above_hull_meV_per_atom": 10, "magnetic_order": "none"}, "notes_on_the_results": {"notes": ["VASP then ran HSE06 on three of the defect's structures and on the perfect cell, with the atoms held. Those are the states that were stable in r²SCAN or might become so, and the hybrid hasn't tested any other charge. The valence-band top is the perfect cell's highest level, moved by r²SCAN's step from its k-point to the true top, and the gap of 2.5 eV is HSE06's by our DFT code.", "As the Fermi level rises through the gap, the defect's charge goes from +1 to 0, then −1. (+1/0) lies 1.52 eV above the valence-band top and 1.02 eV below the conduction-band bottom.", "At a charge of +1, it has 1 O at 1.00 Å. At a charge of 0, with one unpaired electron and 54% of the atoms' spin on one Pd, it has 1 O at 0.99 Å. At a charge of −1, it has 1 O at 1.06 Å, and one O atom has moved 1.0 Å towards it.", "Where a closed shell's last filled and first empty orbitals lay close in energy and were at least partly localised, our DFT code relaxed it in r²SCAN both without spin and as a triplet. For the charge of −1, where they lay 0.83 eV apart, the triplet lies 0.16 eV higher than the closed shell. Our DFT code then ran HSE06 on both spins, each held at its own structure in r²SCAN. In HSE06 the triplet at −1 is 0.25 eV higher than the closed shell. No state with opposed spins and no net moment was sought.", "In the study in r²SCAN, the last electron at a charge of −1 is bound hardly more deeply, if at all, than one that traps itself in the perfect crystal, which gains perhaps 0.74 eV with its self-interaction avoided. So it may belong or pass to the host, and that charge may not be stable. In such a compound of Pd, HSE06's gap may be too wide as well as too narrow, and the levels' depths err with it.", "At one or more charges, the potentials at the distant atoms, on which the correction for the supercell's size is aligned, disagree among themselves. So that correction is unusually uncertain there, and the values that it's likeliest to spoil aren't given."], "on_the_method": {"known_error": "This sort of defect wasn't checked systematically, but donors' levels deeper than 0.1 eV were 0.3 eV from measured ones on average, and anion vacancies' 0.5 eV."}}, "run_times": {"this_property": ["Our DFT code, r²SCAN single point (26 atoms, 30 k-points): 36 s on 4 vCPUs (Intel Xeon).", "Our DFT code, HSE06 single point with band energies (26 atoms, 50 k-points, bands at 1 k-point): 5.1 min on 16 vCPUs (Intel Xeon).", "Our DFT code, r²SCAN single point with band energies (26 atoms, 54 k-points, bands at 4 k-points): 18 s on 16 vCPUs (Intel Xeon).", "Our DFT code, r²SCAN DFPT Γ-point phonons, permittivity and Born charges with their ground state (26 atoms, 75 k-points, further k-points of its own for the field's response): 4.2 min on 16 vCPUs (Intel Xeon).", "pydefect, finite-size charge corrections, 16 runs: 2 to 4 s each on 4 vCPUs, summing to 41 s.", "Our DFT code, r²SCAN relaxation of a supercell's atoms, to compare its spins, 2 runs (53 atoms, 1 k-point): 51 s (4 steps) and 11 min (spin-polarised, 9 steps) on 4 vCPUs (Intel Xeon).", "Our DFT code, HSE06 single point of a supercell, to compare its spins, 2 runs (53 atoms, 1 k-point): 73 s and 3.1 min (spin-polarised) on 4 vCPUs (Intel Xeon).", "Its runs, timed or not, include those on the perfect crystal, and the semilocal search for the defect's structures."]}}